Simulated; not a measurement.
{"formula": "CaZrS3", "space_group": "Pnma", "property": "point defect", "of": {"defect": "Nb on Zr's site"}, "method": {"name": "DD-RSH-CAM supercell at one k-point, with the atoms held where r²SCAN left them after a search in PBEsol, and corrected for its size", "program": "VASP 6.6.1, with our DFT code for the band gap and the permittivities, and pydefect 0.10.1 for the correction", "known_error": "Seventeen donors' levels were 0.19 eV from measured ones on average, but the six deeper than 0.1 eV were 0.4 off and the worst 1.7."}, "notes": ["Charges from +1 to −3 were calculated, in a supercell of 60 atoms whose images lie 9.6 Å apart. There, at one mean-value k-point, away from Γ, VASP relaxed 20 defect structures with PBEsol, and then, with r²SCAN, the best at each charge that the defect held. A relaxation stops, often at its first step in the second functional, once it is predicted to gain under 4 meV more in the first or 8 meV in the second, and that gain is counted. One that runs out of steps may have up to 50 meV left. The size correction (after Kumagai and Oba) uses a static permittivity of 45 to 46 by axis.", "VASP then ran DD-RSH-CAM on six of the defect's structures and on the perfect cell, with the atoms held. Those are the states that were stable in r²SCAN or might become so, with any other spin that lay lowest in PBEsol but that neither of the two could hold, and the hybrid hasn't tested any other charge. The valence-band top is the perfect cell's highest level, moved by r²SCAN's step from its k-point to the true top, and the gap of 2.2 eV is DD-RSH-CAM's by our DFT code. DD-RSH-CAM's share of exact exchange falls from 100% at short range to 12% at long range, which is the inverse of the crystal's electronic permittivity, and is half way between at 0.4 Å. Where a band edge is made of d levels whose shell isn't full, DD-RSH-CAM's gap can be far too wide: by 1 to 3 eV in the monoxides from MnO to NiO (Liu et al., 2020, J. Phys.: Condens. Matter 32, 015502). In our tests it is 0.7 eV too wide in TiO₂, whose shell is empty, and in LiCoO₂, whose cobalt has no moment, it is 6.5 eV where HSE06 gives 4.2.", "Where Nb has a partly filled d or f shell, its levels are less sure, since its structures and spins come from semilocal functionals, and a hybrid too can misplace such a shell.", "Each charge's spin was chosen at a k-point that splits degenerate levels, and in PBEsol unless another came close there, so a higher one may be the true one. Only the nearest neighbours are listed, so longer bonds may be left out.", "The remaining notes are on the crystal's structure and ground state.", "The gap in r²SCAN is typically 20 to 30% too narrow, by our tests."], "structure": {"cell": {"a": 7.056, "b": 9.623, "c": 6.556}, "sites": [["Ca", "4c", 0.0921, 0.25, 0.4671], ["Zr", "4a", 0, 0, 0], ["S", "4c", 0.4648, 0.25, 0.6253], ["S", "8d", 0.1904, 0.5635, 0.683]], "relaxed_in": "r²SCAN", "starting_structure": "a calculated one from the Materials Project"}, "values": {"host_band_gap_eV": 2.22, "stable_charges": [1, 0, -1], "transition_levels": [{"charges": "+1/0", "above_valence_band_eV": 1.33, "below_conduction_band_eV": 0.89}, {"charges": "0/-1", "above_valence_band_eV": 1.77, "below_conduction_band_eV": 0.45}]}, "ground_state": {"method": "r²SCAN", "program": "our DFT code", "energy_above_hull_meV_per_atom": 29, "magnetic_order": "none"}, "notes_on_the_results": {"notes": ["As the Fermi level rises through the gap, the defect's charge goes from +1 to 0, then −1. (+1/0) lies 1.33 eV above the valence-band top and 0.89 eV below the conduction-band bottom. (0/−1) lies 1.77 eV above the valence-band top and 0.45 eV below the conduction-band bottom.", "Counting from the valence-band top, the study from r²SCAN's energies, in HSE06's gap of 2.0 eV, has (+1/0) at 1.44 eV; (0/−1) unsettled at 1.74 eV; (−1/−2) at 2.02 eV. That puts (+1/0) 0.59 eV and (−1/−2) 0.01 eV below HSE06's conduction-band bottom. That study's energy at a charge of 0 isn't plain r²SCAN's, whose self-interaction tends to spread a carrier. The trapped electron's energy is taken from its orbital, as calculated in the same structure without that carrier.", "At a charge of +1, it has 6 S at 2.45 to 2.50 Å, where Zr had 6 S at 2.56 Å. At a charge of 0, with one unpaired electron and 87% of the atoms' spin on one Nb, it has 6 S at 2.48 to 2.54 Å, where Zr had 6 S at 2.56 Å. At a charge of −1, with two unpaired electrons and 85% of the atoms' spin on one Nb, it has 6 S at 2.53 to 2.56 Å, where Zr had 6 S at 2.56 Å.", "In DD-RSH-CAM some of the charge is in a band at a charge of −3, so that state is left out.", "With self-interaction taken out, the study in r²SCAN traps an electron 0.59 eV from the conduction-band bottom, at a charge of 0. Methods can differ by half an eV or more on such a carrier, even on one structure."]}, "run_times": {"this_property": ["Our DFT code, r²SCAN DFPT permittivity and Born charges with their ground state (20 atoms, 36 k-points, 210-point k-mesh for the density and further k-points of its own for the field's response): 2.0 min on 16 vCPUs (AMD EPYC).", "Our DFT code, RPA@r²SCAN dielectric matrix at one q-point with its ground state (20 atoms, 2 k-points, 1,857 empty bands, 150 eV screening cutoff): 66 s on 16 vCPUs (AMD EPYC).", "Our DFT code, DD-RSH-CAM single point (20 atoms, 24 k-points): 2.4 min on 16 vCPUs (AMD EPYC).", "Our DFT code, DD-RSH-CAM's screened stand-in single point with band energies (20 atoms, 24 k-points, bands at 5 k-points): 3.1 min on 16 vCPUs (AMD EPYC).", "Our DFT code, r²SCAN single point (20 atoms, 24 k-points): 12 s on 4 vCPUs (AMD EPYC).", "Our DFT code, HSE06 single point with band energies (20 atoms, 24 k-points, bands at 5 k-points): 3.0 min on 16 vCPUs (AMD EPYC).", "Our DFT code, r²SCAN single point with band energies (20 atoms, 54 k-points, bands at 4 k-points): 20 s on 4 vCPUs (AMD EPYC).", "Our DFT code, r²SCAN DFPT Γ-point phonons, permittivity and Born charges with their ground state (20 atoms, 36 k-points, 210-point k-mesh for the density and further k-points of its own for the field's response): 2.6 min on 16 vCPUs (AMD EPYC).", "pydefect, finite-size charge corrections, 33 runs: 2 to 3 s each on 4 vCPUs, summing to 71 s.", "Its runs, timed or not, include those on the perfect crystal, and the semilocal search for the defect's structures."]}}